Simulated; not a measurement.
{"formula": "Cr2RuN", "space_group": "R3m", "property": "orbital make-up of the electronic states", "method": {"name": "r²SCAN, with Löwdin's projections of the states", "program": "our DFT code", "known_error": "In our tests on 61 crystals, our DFT code and VASP agreed within 0.05 eV on a centre and 1 point on a share nine times in ten, but another choice of orbitals often changes a share by 10 to 60% of itself, and typically moves a centre by 0.1 eV, or by 0.3 for an early metal's d and 0.7 for a metal's p."}, "notes": ["Our DFT code projects the states on free atoms' orbitals, made orthogonal by Löwdin's method, and our own script averages over energy, so counts and shares are approximate.", "A shell's centre is the mean energy of the middle 80% of its filled states, over all its element's atoms, and its marks are the means around their 10% and 90% points. Its count includes its share of the bonds, so a formally empty shell has one too.", "What a shell has below the lowest energy that is counted, as in the 2s bands of N, O and F, is left out, so its count can be short.", "Energies are from the Fermi level, and states are counted down to −12 eV. A shell may have gaps between its marks, so its centre is a mean and needn't be a level. Weight in a distant band can pull a mark far out, and the centre too.", "Densities of states are of both spins, and are converged to about 5%, except beside narrow peaks and in dips. Those at the Fermi level are averaged over about 0.1 eV, so beside a steep edge they take in its tail.", "The rest of the states lies in shells that aren't named, such as most elements' outer s, or in no orbital, as between the atoms. Most metals' empty p shells aren't projected on, so their neighbours' counts and shares take in part of that weight.", "The remaining notes are on the crystal's structure and ground state.", "A non-collinear magnetic order, of which none was calculated, may be lower.", "r²SCAN can give a metal moments that are too large, or that the real one lacks, and can choose the wrong order.", "r²SCAN puts the magnetic metals Cr, Fe and Co too low in energy beside many of their compounds, so this crystal's energy above the hull may be too high."], "caution": "The crystal's structure or ground state is in some doubt; see the notes after the results.", "structure": {"cell": {"a": 2.757, "c": 19.9}, "sites": [["Cr", "3a", 0, 0, 0], ["Cr", "3a", 0, 0, 0.2114], ["Ru", "3a", 0, 0, 0.4408], ["N", "3a", 0, 0, 0.6042]], "relaxed_in": "r²SCAN", "starting_structure": "a calculated one from the Alexandria database"}, "values": {"filled_shells": {"Cr 3d": {"electrons_per_atom": 4.8, "centre_eV": -2.63, "lower_mark_eV": -6.2, "upper_mark_eV": -0.6}, "Ru 4d": {"electrons_per_atom": 7.2, "centre_eV": -2.76, "lower_mark_eV": -4.6, "upper_mark_eV": -0.8}, "N 2p": {"electrons_per_atom": 4.1, "centre_eV": -5.92, "lower_mark_eV": -7.7, "upper_mark_eV": -2.6}}, "states_at_the_fermi_level_per_eV_per_atom": 0.62, "mean_states_per_eV_per_atom_in_ranges_from_the_fermi_level": {"−1.5 to 0 eV": 0.92, "−0.3 to 0 eV": 0.62, "0 to 0.3 eV": 0.6, "0 to 1.5 eV": 0.73}, "shares_at_the_fermi_level_percent": {"Cr 3d": 60, "Ru 4d": 29, "N 2p": 5, "the rest": 6}, "states_at_the_fermi_level_per_eV_per_atom_of_its_element": {"Cr 3d": 0.74, "Ru 4d": 0.71, "N 2p": 0.13}}, "ground_state": {"method": "r²SCAN", "program": "our DFT code", "energy_above_hull_meV_per_atom": 138, "magnetic_order": "antiferromagnetic"}, "notes_on_the_results": {"notes": ["Within 1.5 eV of the Fermi level the density of states, per eV and atom and averaged over about 0.1 eV, is highest (1.20) at −1.35 eV. Within 1.5 eV of the Fermi level it is lowest (0.59) at +0.15 eV.", "The remaining notes are on the crystal's structure and ground state.", "In its magnetic order, a distortion strains the crystal by up to 1.3% and shifts atoms by up to 0.06 Å, which is averaged out in the structure that is given."]}, "run_times": {"this_property": ["Our DFT code, r²SCAN single point with density of states (8 atoms, 624 k-points, 3,360-point k-mesh for the density of states, spin-polarised): 2.1 min on 16 vCPUs (Intel Xeon)."]}}